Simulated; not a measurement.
{"material": "amorphous SiO₂/largely crystalline HfO₂ with an oxide layer of 50% Tb and 50% Tm", "family": "dipole layers between amorphous silica and largely crystalline hafnia", "design": {"dopant": "Tb", "codopant": "Tm", "share": 50}, "added_cations_1e14_per_cm2": {"Tb": 3.63, "Tm": 3.63}, "method": "Learned potentials made this structure. NEP89 quenched the two films, and PET-MAD relaxed them, and then, with every mass set to 25 u, melted the middle of the stack at 5000 K, held it at 3200 K for 4.5 ps, cooled it to 1400 K in 9 ps and then to 100 K, and relaxed it. r²SCAN in our DFT code at 500 eV (PAW, Γ point, dipole correction) then relaxed it for up to 12 steps, towards 0.12 eV/Å. Atoms tagged 0 stayed where the potentials put them, and those tagged 2 moved as one body. The undoped stacks' and crystalline oxides' values were calculated beforehand in our DFT code, with the same PAW files. A threshold shift is the vacuum step of a blank, which is the same stack with a layer of HfO₂, less this stack's. The learned potential is poor for open 4f shells, so it melted Y in place of Tb, and only the DFT relaxation tells the two apart. There Tb is trivalent, with its 4f electrons held in the core, so their levels are left out of the gap. The learned potential is poor for open 4f shells, so it melted Lu in place of Tm, and only the DFT relaxation tells the two apart. There Tm is trivalent, with its 4f electrons held in the core, so their levels are left out of the gap.", "check_against_measurements": "This method missed its check: for six elements, differences between mean shifts were 0.32 V off, where 0.25 was allowed and predicting no change gives 0.44. That supports a large change's direction, and not its size. The other quantities are unchecked. No measured shift was compared for Tb. No measured shift was compared for Tm.", "limits": "There is no silicon channel, gate metal or fixed charge, and the layer was put at the interface by hand. The potentials have no explicit long-range electrostatics. PET-MAD's energies favour large dipoles more than r²SCAN's do, so it probably exaggerates differences between layers. The slab's free faces can set its gap. The melt's height is fixed by an assumed volume for each oxide, which the added thickness mostly repeats.", "note": "This is one small glass. Its step scatters from glass to glass by 0.6 to 1.2 V, depending on the layer, so only the mean of many is a prediction. A state's shares are as our DFT code divides it among the atoms, and another division would give other shares.", "caution": "Some of these results are doubtful; see the notes after them.", "zero_of_the_shifts": "The blank only adds HfO₂ to HfO₂, which should shift nothing, yet its vacuum step lies 0.26 ± 0.05 V from that of the stack with no layer, for an unknown cause. So the zero of these shifts is unsure by about that much, and those from the blank were mostly more negative than the measured ones.", "threshold_shift_of_all_cells_V": {"mean": -0.295, "standard_error": 0.077, "cells": 128, "mean_from_the_stack_with_no_layer": -0.03}, "r2SCAN": {"vacuum_step_hafnia_less_silica_eV": -1.344, "slab_gap_eV": 4.291, "highest_filled_state_shares": {"O": 0.96, "Si": 0.02, "Hf": 0.01, "Tb": 0.01, "Tm": 0.0}, "lowest_empty_state_shares": {"O": 0.4, "Si": 0.0, "Hf": 0.57, "Tb": 0.0, "Tm": 0.02}, "threshold_shift_V": -0.485, "largest_force_left_eV_per_angstrom": 0.056, "dopants": {"Tb": {"effective_coordination_number": 5.29, "oxygen_bond_angstrom": 2.28, "share_of_its_oxygens_on_Si": 0.4, "share_of_its_oxygens_on_Hf": 0.65}, "Tm": {"effective_coordination_number": 5.45, "oxygen_bond_angstrom": 2.249, "share_of_its_oxygens_on_Si": 0.43, "share_of_its_oxygens_on_Hf": 0.57}}, "Si_O_Si_bridges": 41, "oxygens_on_one_Si": 14, "O_O_bonds": 0}, "structure_from_the_learned_potentials": {"cell_angstrom": [10.5, 10.5, 29.0], "elements": "O O Si O O Si O O O O Si Si O Si O O Si Si Si O Si O O O Si Si O O O O Si Si O O O O Si O O O O O Si O Si Si O Si O O O O Si O O O O O O O O Si O Si Si Si O O Si O O O O O Hf O O O O O O Hf Hf Hf Hf O Hf Hf O O O O O O O Hf O Hf O O O O O O Hf O Hf Hf O O Hf O Hf O O O O O Hf Hf Hf O O Hf O O O Hf O O O Hf Hf O O Hf O O O O Hf Hf O O O Tb Tm O O O O O O Tb O Tm O Tb O Tb Tm O Tm O", "tags": "10011100110111100111001010010100011010000001010000110001011001111111010121122121211112211111222221211221122211222122111111112222111221221211222211111111111111111111", "positions_angstrom": [[4.586, 3.537, 15.169], [4.109, 6.675, 7.285], [1.584, 4.051, 7.809], [6.319, 9.844, 12.31], [7.526, 5.015, 10.92], [8.948, 4.207, 10.893], [2.352, 7.379, 5.532], [8.678, 5.124, 7.426], [7.004, 1.507, 10.816], [8.852, 3.397, 9.502], [1.629, 8.667, 6.253], [4.988, 6.745, 12.598], [1.714, 6.908, 10.068], [1.88, 8.396, 9.463], [8.717, 0.327, 12.253], [1.655, 8.47, 7.879], [7.398, 9.168, 8.342], [1.323, 0.319, 10.698], [7.411, 10.495, 11.289], [4.671, 0.848, 10.16], [3.836, 0.393, 6.11], [2.869, 3.189, 7.341], [2.208, 5.064, 11.89], [0.127, 3.354, 7.644], [1.361, 5.378, 10.56], [7.943, 5.652, 6.062], [7.91, 9.407, 5.242], [6.41, 7.094, 13.214], [6.96, 10.434, 7.422], [3.359, 9.153, 9.587], [5.672, 6.67, 7.705], [6.789, 10.482, 5.801], [5.194, 10.15, 5.56], [2.12, 0.955, 9.423], [0.791, 9.341, 10.22], [5.534, 3.272, 6.467], [7.518, 0.535, 16.879], [0.074, 8.82, 5.765], [6.182, 8.06, 8.401], [6.534, 6.389, 6.374], [7.602, 4.289, 5.189], [2.514, 9.981, 5.858], [3.943, 3.288, 6.111], [2.317, 0.131, 11.927], [9.007, 8.393, 5.968], [1.441, 0.936, 14.47], [3.984, 0.674, 7.716], [2.973, 6.073, 6.279], [8.116, 2.613, 7.092], [3.692, 1.853, 5.357], [0.23, 1.567, 13.542], [1.758, 4.342, 9.396], [9.042, 3.619, 7.94], [3.614, 4.779, 5.457], [7.008, 1.477, 5.156], [5.137, 6.132, 11.078], [8.846, 6.849, 5.415], [1.256, 9.85, 14.643], [9.096, 3.104, 12.094], [8.65, 8.45, 7.566], [5.913, 5.393, 8.673], [3.549, 0.246, 9.186], [8.858, 7.891, 15.036], [9.751, 1.611, 12.246], [5.484, 2.01, 10.953], [6.017, 5.038, 10.273], [10.235, 5.226, 10.893], [5.345, 3.548, 10.449], [7.038, 2.917, 5.926], [7.688, 9.641, 9.894], [1.665, 5.462, 7.031], [4.883, 1.901, 12.444], [0.43, 6.066, 23.837], [1.465, 4.393, 17.648], [9.92, 0.881, 19.29], [8.071, 7.808, 21.828], [5.35, 0.812, 22.024], [4.062, 2.631, 19.994], [8.115, 2.556, 23.783], [4.132, 9.676, 20.278], [0.425, 2.566, 23.842], [4.946, 8.949, 17.077], [3.333, 7.882, 19.682], [5.032, 5.474, 15.697], [7.784, 3.368, 16.803], [0.423, 9.569, 23.844], [6.823, 4.307, 23.41], [7.165, 7.698, 19.756], [9.378, 9.581, 20.204], [1.861, 4.02, 14.271], [0.566, 5.807, 15.551], [6.708, 5.798, 19.911], [8.071, 4.305, 21.825], [8.115, 9.553, 23.789], [5.35, 4.312, 22.02], [1.573, 7.818, 23.415], [0.1, 0.814, 22.026], [3.007, 0.753, 19.571], [2.821, 7.823, 21.828], [1.724, 9.328, 19.63], [1.241, 1.699, 19.318], [8.071, 0.804, 21.83], [5.35, 7.815, 22.022], [9.509, 2.823, 20.161], [4.974, 4.399, 19.358], [0.098, 7.817, 22.028], [4.235, 2.563, 22.309], [6.821, 7.808, 23.413], [8.534, 7.555, 18.404], [6.703, 3.495, 18.717], [1.571, 0.817, 23.418], [8.12, 6.052, 23.783], [9.486, 2.562, 22.312], [10.322, 10.004, 17.905], [5.674, 2.56, 23.837], [2.866, 9.568, 23.788], [4.052, 6.004, 20.225], [3.179, 6.387, 15.601], [8.217, 4.405, 19.734], [1.915, 6.358, 17.131], [0.71, 3.673, 15.826], [3.009, 1.32, 14.124], [4.981, 10.002, 15.178], [0.09, 8.277, 19.083], [2.822, 4.315, 21.824], [2.871, 6.067, 23.778], [2.868, 2.57, 23.786], [9.488, 6.061, 22.311], [0.343, 7.652, 17.154], [1.554, 6.606, 19.267], [5.434, 8.02, 18.928], [9.484, 9.564, 22.315], [6.82, 0.807, 23.415], [8.288, 10.427, 15.607], [5.678, 6.061, 23.834], [4.238, 6.064, 22.306], [9.664, 5.822, 20.225], [0.1, 4.312, 22.026], [8.531, 1.458, 17.84], [3.208, 7.972, 17.658], [1.576, 4.315, 23.413], [4.234, 9.564, 22.313], [5.673, 9.56, 23.841], [2.821, 0.821, 21.831], [3.821, 0.368, 17.765], [6.95, 8.776, 14.373], [3.603, 3.444, 13.236], [7.01, 5.058, 16.138], [3.831, 7.896, 12.781], [6.554, 1.769, 16.334], [6.664, 9.934, 17.658], [0.132, 1.373, 10.922], [1.273, 1.724, 15.911], [4.326, 1.515, 15.961], [9.274, 3.521, 15.524], [0.903, 4.464, 19.754], [5.77, 7.509, 15.99], [8.969, 6.331, 16.422], [9.122, 4.493, 17.957], [2.084, 6.223, 13.766], [10.144, 9.371, 15.871], [4.402, 4.966, 17.599], [4.107, 10.17, 12.889], [4.396, 5.482, 13.53]]}, "structure_after_r2SCAN": {"cell_angstrom": [10.5, 10.5, 29.0], "elements": "O O Si O O Si O O O O Si Si O Si O O Si Si Si O Si O O O Si Si O O O O Si Si O O O O Si O O O O O Si O Si Si O Si O O O O Si O O O O O O O O Si O Si Si Si O O Si O O O O O Hf O O O O O O Hf Hf Hf Hf O Hf Hf O O O O O O O Hf O Hf O O O O O O Hf O Hf Hf O O Hf O Hf O O O O O Hf Hf Hf O O Hf O O O Hf O O O Hf Hf O O Hf O O O O Hf Hf O O O Tb Tm O O O O O O Tb O Tm O Tb O Tb Tm O Tm O", "tags": "10011100110111100111001010010100011010000001010000110001011001111111010121122121211112211111222221211221122211222122111111112222111221221211222211111111111111111111", "positions_angstrom": [[4.402, 3.878, 15.08], [4.109, 6.675, 7.285], [1.584, 4.051, 7.809], [6.144, 9.997, 12.186], [7.467, 5.144, 10.914], [8.868, 4.314, 10.859], [2.352, 7.379, 5.532], [8.678, 5.124, 7.426], [6.854, 1.597, 10.672], [8.79, 3.461, 9.497], [1.629, 8.667, 6.253], [4.854, 6.988, 12.504], [1.643, 6.995, 10.082], [1.809, 8.48, 9.468], [8.541, 0.464, 12.218], [1.655, 8.47, 7.879], [7.398, 9.168, 8.342], [1.152, 0.421, 10.608], [7.281, 10.606, 11.203], [4.426, 1.069, 10.216], [3.836, 0.393, 6.11], [2.869, 3.189, 7.341], [2.152, 5.143, 11.832], [0.127, 3.354, 7.644], [1.3, 5.45, 10.514], [7.943, 5.652, 6.062], [7.91, 9.407, 5.242], [6.24, 7.308, 13.209], [6.96, 10.434, 7.422], [3.262, 9.277, 9.625], [5.672, 6.67, 7.705], [6.789, 10.482, 5.801], [5.194, 10.15, 5.56], [1.957, 1.022, 9.312], [0.668, 9.415, 10.161], [5.534, 3.272, 6.467], [7.283, 0.882, 16.796], [0.074, 8.82, 5.765], [6.182, 8.06, 8.401], [6.534, 6.389, 6.374], [7.602, 4.289, 5.189], [2.514, 9.981, 5.858], [3.943, 3.288, 6.111], [2.119, 0.286, 11.858], [9.007, 8.393, 5.968], [1.315, 1.224, 14.414], [3.984, 0.674, 7.716], [2.973, 6.073, 6.279], [8.116, 2.613, 7.092], [3.692, 1.853, 5.357], [0.05, 1.714, 13.49], [1.738, 4.394, 9.384], [9.042, 3.619, 7.94], [3.614, 4.779, 5.457], [7.008, 1.477, 5.156], [5.085, 6.326, 11.011], [8.846, 6.849, 5.415], [1.206, 10.143, 14.656], [8.956, 3.223, 12.066], [8.65, 8.45, 7.566], [5.913, 5.393, 8.673], [3.426, 0.36, 9.177], [8.708, 8.264, 14.869], [9.594, 1.727, 12.187], [5.372, 2.157, 10.971], [5.956, 5.17, 10.29], [10.178, 5.3, 10.841], [5.228, 3.72, 10.546], [7.038, 2.917, 5.926], [7.655, 9.692, 9.878], [1.665, 5.462, 7.031], [4.844, 2.07, 12.486], [0.117, 6.491, 23.696], [1.277, 4.767, 17.55], [9.656, 1.256, 19.192], [7.757, 8.232, 21.688], [5.037, 1.236, 21.883], [3.782, 3.058, 19.862], [7.802, 2.98, 23.642], [3.844, 10.092, 20.147], [0.112, 2.991, 23.702], [4.7, 9.29, 16.942], [3.059, 8.293, 19.541], [4.839, 5.812, 15.565], [7.583, 3.706, 16.668], [0.11, 9.993, 23.703], [6.51, 4.731, 23.269], [6.902, 8.135, 19.598], [9.073, 9.95, 20.078], [1.72, 4.32, 14.219], [0.36, 6.126, 15.438], [6.458, 6.227, 19.782], [7.758, 4.729, 21.684], [7.802, 9.977, 23.648], [5.037, 4.736, 21.879], [1.259, 8.242, 23.274], [-0.213, 1.239, 21.886], [2.75, 1.17, 19.424], [2.507, 8.248, 21.687], [1.439, 9.709, 19.492], [0.968, 2.088, 19.177], [7.757, 1.228, 21.69], [5.037, 8.24, 21.881], [9.23, 3.226, 20.041], [4.749, 4.826, 19.236], [-0.215, 8.241, 21.887], [3.922, 2.987, 22.168], [6.508, 8.232, 23.272], [8.25, 7.93, 18.232], [6.47, 3.921, 18.581], [1.257, 1.241, 23.277], [7.807, 6.476, 23.642], [9.173, 2.986, 22.171], [10.036, 10.372, 17.808], [5.361, 2.985, 23.696], [2.553, 9.993, 23.647], [3.769, 6.408, 20.088], [2.975, 6.741, 15.47], [7.98, 4.828, 19.577], [1.688, 6.732, 16.994], [0.538, 4.004, 15.751], [2.832, 1.646, 13.965], [4.767, 10.318, 15.049], [-0.19, 8.636, 18.965], [2.508, 4.739, 21.683], [2.558, 6.491, 23.638], [2.555, 2.994, 23.645], [9.175, 6.485, 22.17], [0.099, 8.013, 17.035], [1.301, 6.992, 19.128], [5.142, 8.41, 18.817], [9.171, 9.988, 22.174], [6.506, 1.231, 23.274], [8.066, 10.762, 15.542], [5.364, 6.485, 23.693], [3.925, 6.488, 22.165], [9.408, 6.269, 20.084], [-0.213, 4.736, 21.885], [8.266, 1.822, 17.768], [2.949, 8.352, 17.513], [1.262, 4.739, 23.272], [3.92, 9.989, 22.172], [5.36, 9.984, 23.7], [2.508, 1.245, 21.69], [3.58, 0.734, 17.655], [6.77, 9.086, 14.282], [3.456, 3.705, 13.113], [6.819, 5.382, 15.967], [3.698, 8.139, 12.627], [6.341, 2.113, 16.219], [6.41, 10.287, 17.569], [-0.051, 1.462, 10.844], [1.162, 2.06, 15.825], [4.122, 1.848, 15.843], [9.11, 3.766, 15.432], [0.694, 4.876, 19.654], [5.585, 7.853, 15.909], [8.738, 6.689, 16.279], [8.916, 4.861, 17.82], [1.904, 6.497, 13.63], [9.956, 9.744, 15.768], [4.199, 5.383, 17.477], [3.944, 10.417, 12.806], [4.197, 5.768, 13.434]]}, "notes_on_the_results": {"known_limit": "Where our DFT code holds a lanthanide's 4f shell in the core, it uses pslibrary's PAW files with an added f projector. That projector was set by agreement with VASP, so a repeat in VASP isn't wholly independent. "}, "run_times": ["melt and quench of 2 cells with the learned potential PET-MAD, 64 runs (164 atoms): 1,967 to 5,433 s each on 4 vCPUs (AMD EPYC, Intel Xeon).", "r²SCAN relaxation in our DFT code, 128 runs (164 atoms): 155 to 978 s each on 16 vCPUs (AMD EPYC, Intel Xeon).", "HSE06 single point in our DFT code, 4 runs (164 atoms): 608 to 1,750 s each on 16 vCPUs (AMD EPYC, Intel Xeon)."]}